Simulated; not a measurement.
{"formula": "WMo2", "space_group": "Cmcm", "property": "plasma frequency and Fermi velocity", "method": {"name": "r²SCAN", "program": "The DFT code and BoltzTraP2 26.3.1", "known_error": "In our tests on 28 metals, its plasma frequencies missed the measured ones by 13% in the median and were mostly too high, most of all in the magnets Fe and FeSn, at 1.7 and 2.6 times the measured."}, "notes": ["BoltzTraP2 interpolated the bands from 6864 irreducible k-points. The sums over the Fermi surface are at 300 K, without spin–orbit coupling. The plasma frequency is Drude's, unscreened. All electrons are taken to have one mean free path λ, which isn't calculated. Correlations that make electrons heavier are left out."], "structure": {"cell": {"a": 4.463, "b": 9.471, "c": 4.466}, "sites": [["W", "4c", 0, 0.0836, 0.25], ["Mo", "4c", 0, 0.4168, 0.25], ["Mo", "4c", 0, 0.7503, 0.25]], "relaxed_in": "r²SCAN", "starting_structure": "a calculated one from the Alexandria database"}, "values": {"plasma_frequency_eV": 7.79, "rms_fermi_velocity_1e5_m_per_s": 8.68, "resistivity_times_mean_free_path_1e-16_ohm_m2": 7.43, "lowest_plasma_frequency_eV": 7.66, "highest_plasma_frequency_eV": 7.97, "resistivity_times_mean_free_path_along_best_axis_1e-16_ohm_m2": 6.83, "resistivity_times_mean_free_path_along_worst_axis_1e-16_ohm_m2": 7.8}, "ground_state": {"method": "r²SCAN", "program": "dft", "energy_above_hull_meV_per_atom": 9, "magnetic_order": "none"}, "notes_on_the_results": {"notes": ["The plasma frequency is 7.97 eV along b, 7.74 along a and 7.66 along c, with a root mean square of 7.79. On their own k-mesh, these sums have 0.49 states per eV and atom at the Fermi level.", "The resistivity times λ is 6.83 × 10⁻¹⁶ Ω m² along b, 7.74 along a and 7.80 along c, with a harmonic mean of 7.43."]}, "run_times": {"this_property": ["r²SCAN single point with band energies (6 atoms, 560 k-points, bands at 150 k-points): 28 s on 4 vCPUs (Intel Xeon).", "r²SCAN single point with band energies, 13 runs (6 atoms, 560 k-points): from 7 s (bands at 320 k-points) to 32 s (bands at 1,373 k-points) on 16 vCPUs (Intel Xeon), summing to 3.7 min.", "BoltzTraP2, band interpolation and Boltzmann transport, 4 runs (6 atoms, 8 bands): from 10 s (360 irreducible k-points) to 38 s (2,508 irreducible k-points) on 4 vCPUs (AMD EPYC), summing to 72 s.", "BoltzTraP2, band interpolation and Boltzmann transport (6 atoms, 8 bands, 6,864 irreducible k-points): 2.5 min on 32 vCPUs (AMD EPYC).", "Together these used 2.5 vCPU-hours."]}}